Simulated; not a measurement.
{"formula": "NaMo3Se3", "space_group": "P6_3/m", "property": "plasma frequency and Fermi velocity", "method": {"name": "r²SCAN", "program": "The DFT code and BoltzTraP2 26.3.1", "known_error": "In our tests on 28 metals, its plasma frequencies missed the measured ones by 13% in the median and were mostly too high, most of all in the magnets Fe and FeSn, at 1.7 and 2.6 times the measured."}, "caution": "Some of these results are doubtful; see the notes after them.", "structure": {"cell": {"a": 8.782, "c": 4.48}, "sites": [["Na", "2c", "1/3", "2/3", 0.25], ["Mo", "6h", 0.0452, 0.1913, 0.25], ["Se", "6h", 0.382, 0.2923, 0.25]], "relaxed_in": "r²SCAN", "starting_structure": "a calculated one from the Materials Project"}, "values": {"plasma_frequency_eV": null, "rms_fermi_velocity_1e5_m_per_s": null, "resistivity_times_mean_free_path_1e-16_ohm_m2": null}, "ground_state": {"method": "r²SCAN", "program": "dft", "energy_above_hull_meV_per_atom": 0, "magnetic_order": "none"}, "notes_on_the_results": {"notes": ["The sums over the Fermi surface are at 300 K, without spin–orbit coupling. The plasma frequency is Drude's, unscreened. All electrons are taken to have one mean free path λ, which isn't calculated. Correlations that make electrons heavier are left out. The figures below failed a check, so they are only a guide, and aren't given as values.", "The plasma frequency is 0.06 eV in the ab plane and 3.21 along c, with a root mean square of 1.86. The root-mean-square velocity is 8.11 × 10⁵ m/s. On their own k-mesh, these sums have 0.043 states per eV and atom at the Fermi level.", "The resistivity times λ is 88000 × 10⁻¹⁶ Ω m² in the ab plane and 41.8 along c, with a harmonic mean of 125. A product of over 999 isn't given as a value, since it is only rough, and the k-mesh's noise can make it far too low.", "With under 0.02 states per eV and atom at the Fermi level the sums are unsure, since the k-meshes may miss or misjudge such small pockets of carriers.", "These figures aren't quite converged: between the two densest k-meshes that were used, the lowest, the middle and the highest plasma frequency differ by 0.00, 0.00 and 0.14 eV, and their root mean square by 4%.", "A plasma frequency under 0.2 eV may be mostly the k-mesh's noise.", "A check of the slopes at some points suggests that the interpolation makes the plasma frequency about 6% too low.", "The remaining notes are on the crystal's structure and ground state.", "The ground state's bands, in r²SCAN, touch or overlap only slightly, and that functional can close a real gap."]}, "run_times": {"this_property": ["r²SCAN single point with band energies (14 atoms, 112 k-points, bands at 36 k-points): 20 s on 4 vCPUs (AMD EPYC).", "r²SCAN single point with band energies, 24 runs (14 atoms, 112 k-points): from 20 s (bands at 220 k-points) to 2.5 min (bands at 1,382 k-points) on 16 vCPUs (AMD EPYC), summing to 25 min.", "BoltzTraP2, band interpolation and Boltzmann transport, 5 runs (14 atoms): from 3 s (3 bands, 36 irreducible k-points) to 17 s (4 bands, 1,554 irreducible k-points) on 4 vCPUs (AMD EPYC), summing to 30 s.", "BoltzTraP2, band interpolation and Boltzmann transport, 2 runs (14 atoms, 4 bands): 71 s (4,380 irreducible k-points) and 10 min (12,432 irreducible k-points) on 32 vCPUs.", "Together these used 13 vCPU-hours."]}}